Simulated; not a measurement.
{"formula": "AgIn3Te4", "space_group": "P-4m2", "property": "band gap under pressure", "method": {"name": "r²SCAN+rVV10, from cells of slightly less and more volume with the shape and atoms relaxed, at 0 K", "program": "dft", "known_error": "In our tests of r²SCAN on nine mostly stiff crystals without moments, the gap's dE/d ln V was on average 1.0 eV from the measured one and its dE/dP 7 meV per GPa, though a soft crystal's error per GPa can be many times that."}, "notes": ["The remaining notes are on the crystal's structure and ground state.", "r²SCAN+rVV10 puts Cu's and Ag's filled d levels too high, so such a compound's gap is typically 0.6 to 1.1 eV too narrow, and can close.", "With spin–orbit coupling a gap in r²SCAN+rVV10 is usually too narrow, so it needn't be nearer the real one than the gap without."], "caution": "Some of these results are doubtful; see the notes after them.", "structure": {"cell": {"a": 4.473, "c": 14.906}, "sites": [["Ag", "1a", 0, 0, 0], ["In", "1d", 0, 0, 0.5], ["In", "2f", 0.5, 0.5, 0.2228], ["Te", "2g", 0, 0.5, 0.1083], ["Te", "2g", 0, 0.5, 0.6628]], "relaxed_in": "r²SCAN+rVV10", "starting_structure": "a calculated one from the Alexandria database"}, "values": {"gap_slope_with_pressure_meV_per_GPa": -41.1, "gap_slope_with_log_volume_eV": 1.33, "least_direct_gap_slope_with_log_volume_eV": 0.72, "hydrostatic_bulk_modulus_GPa": 32.4}, "ground_state": {"method": "r²SCAN+rVV10", "program": "dft", "energy_above_hull_meV_per_atom": 134, "band_gap_eV": 0.14, "band_gap_with_spin_orbit_eV": 0.0, "magnetic_order": "none"}, "notes_on_the_results": {"notes": ["With 1% less and more volume (steps of 0.01 in ln V), and the shape and atoms relaxed, the pressure changes by +0.33 and −0.32 GPa, which is a bulk modulus of 32.4 GPa. Each 1% of volume changes a by 0.44% and c by 0.13%.", "The r²SCAN+rVV10 gap changes by −14 meV when squeezed and by +13 meV when stretched, so dE/d ln V is 1.33 eV and dE/dP is −41.1 meV per GPa.", "The least direct gap changes by −8 meV when squeezed and by +7 meV when stretched, so its dE/d ln V is 0.72 eV and its dE/dP is −22.2 meV per GPa.", "Its elastic constants didn't settle whether the structure is mechanically stable, and these results are for it with its symmetry kept.", "A slope of under 1 eV in the volume is within the method's error, so even its sign is unsure.", "Spin–orbit coupling closes the gap in r²SCAN+rVV10, so these values, which leave it out, may be far off."]}, "run_times": {"this_property": ["r²SCAN+rVV10 relaxation in a fixed cell, 5 runs (8 atoms, 144 k-points): from 7 s (1 step) to 20 s (4 steps) on 16 vCPUs (AMD EPYC), summing to 60 s.", "r²SCAN+rVV10 single point with band energies, 2 runs (8 atoms, 100 k-points, bands at 66 k-points): 11 s each on 16 vCPUs (AMD EPYC).", "Together these used 22 vCPU-minutes."]}}